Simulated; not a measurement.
{"material": "amorphous Si₅₃Ge₄₇ oxide", "family": "silicate glasses and oxynitrides", "design": {"base": "Si", "second": "Ge", "second_percent": 47, "third": null, "third_percent": 0, "fourth": null, "fourth_percent": 0, "nitrogen": 0}, "nominal_atomic_percent": {"Ge": 15.67, "O": 66.67, "Si": 17.67}, "method": "One cell of this glass, which learned potentials quenched from the melt and DFT then relaxed. One cell's values scatter about the glass's. Springs kept the hot anions from pairing. So fast a quench leaves more disorder than a real glass has, and the composition may really crystallise or unmix. VASP then calculated the cells in r²SCAN+rVV10 at one k-point, without spin. A cell counts as relaxed if no force is over 0.15 eV/Å. A learned potential proposes how the ions follow a strain or a field, and directions in which it slides are pinned. That can leave one cell's modulus a fifth too high. The moduli are Voigt's averages, an upper bound. Neighbours are counted within 1.32 times the cation's usual distance to its three nearest anions, and their means are over the cations. The mean bond length averages each kind of bond's median. The formation energy is from the elements' crystals and molecules, whose runs had their own cutoff and k-meshes, with no correction. The electrons' responses are plain r²SCAN's. The spectrum is of independent electrons on a finer mesh, with the empty bands raised by HSE06's shift. Tauc's line is fitted where α is 30,000 to 200,000 per cm, and no gap is given where it ends well below the cells' lowest transitions. The index is at 633 nm, from ε∞ in a finite field, with that spectrum's dispersion.", "check_against_measurements": {"summary": "Against measurements on dense films and bulk glasses of oxides and oxynitrides, this method's mean error, and its root-mean-square error in a change, were: density 1% low and 5% (45 cases); Young's modulus 18% low and 21% (29 cases); index 1% high and 3% (34 cases); dielectric constant κ 3% low and 37% (76 cases); Tauc gap 13% low and 23% (31 cases, and 1 with no value). Over amorphous materials of all sorts, they were 1% high and 2% for 50 bond lengths, and 1% high and 13% for 53 coordination numbers. No formation energy or thermal conductivity was compared.", "properties": {"density": {"bar": "met", "least_change_taken_as_resolved": "12%"}, "Young's modulus": {"bar": "missed, with an error in a change of 21% (23% among films), against a bar of 11% and 64% for predicting no change", "least_change_taken_as_resolved": "26%"}, "refractive index": {"bar": "missed, with an error in a change of 4.1% among films, against a bar of 3.5% and 19% for predicting no change", "least_change_taken_as_resolved": "7%"}, "dielectric constant κ": {"bar": "missed, with an error in a change of 37% (45% among films), against a bar of 15% and 90% for predicting no change", "least_change_taken_as_resolved": "57%"}, "Tauc gap": {"bar": "missed, with an error in a change of 23%, against a bar of 9% and 39% for predicting no change", "least_change_taken_as_resolved": "26%"}, "mean bond length": {"bar": "missed, with an error in a change of 2.7% among films, against a bar of 2% and 22% for predicting no change", "least_change_taken_as_resolved": "4%"}, "mean coordination number": {"bar": "missed, with an error in a change of 13% (15% among films), against a bar of 10% and 69% for predicting no change", "least_change_taken_as_resolved": "17%"}}}, "atoms_in_the_cell": {"Ge": 16, "O": 68, "Si": 18}, "density_g_per_cm3": 2.886, "youngs_modulus_gpa": 59.674, "mean_coordination": 4.0, "mean_bond_length_angstrom": 1.681, "formation_energy_ev_per_atom": -2.389, "static_dielectric_constant": 4.396, "refractive_index": 1.529, "tauc_gap_ev": 5.699, "bulk_modulus_gpa": 36.524, "shear_modulus_gpa": 24.303, "electronic_dielectric_constant": 2.306, "hse06_gap_between_levels_at_gamma_ev": 5.903, "failures": [], "structure_from_the_learned_potential": {"cubic_cell_side_angstrom": 11.682, "positions_angstrom": {"Ge": [[8.107, 6.292, 2.54], [9.773, 10.428, 1.391], [3.902, 2.399, 0.919], [1.004, 9.037, 7.814], [6.77, 0.041, 5.237], [2.547, 5.849, 4.928], [1.075, 2.649, 1.801], [7.991, 9.032, 3.857], [9.293, 5.144, 7.662], [11.34, 1.258, 8.806], [6.854, 3.501, 7.597], [9.721, 10.548, 9.948], [10.521, 8.841, 5.702], [11.199, 3.514, 10.996], [4.909, 1.149, 7.519], [6.679, 1.338, 0.486]], "O": [[5.235, 0.249, 6.057], [9.465, 1.073, 3.766], [3.61, 2.306, 7.307], [7.856, 0.637, 1.586], [0.343, 2.309, 0.254], [6.896, 1.234, 3.962], [7.217, 7.78, 2.873], [7.213, 3.701, 5.876], [7.431, 2.829, 11.579], [1.192, 3.124, 6.411], [11.099, 11.635, 9.948], [2.324, 7.94, 7.526], [7.67, 5.244, 1.2], [1.811, 8.724, 2.468], [0.332, 7.167, 9.639], [8.308, 3.931, 8.454], [3.381, 10.875, 10.966], [2.125, 8.664, 11.625], [3.478, 5.327, 6.298], [2.752, 6.243, 9.53], [9.802, 10.352, 6.183], [9.678, 6.278, 8.894], [3.835, 1.809, 10.941], [3.802, 8.673, 9.614], [2.568, 7.562, 4.671], [0.846, 10.448, 6.778], [8.978, 10.689, 11.518], [2.926, 6.543, 1.379], [10.108, 8.902, 9.553], [5.395, 1.823, 1.583], [8.716, 11.016, 8.603], [8.779, 10.146, 2.784], [0.074, 2.155, 3.111], [10.924, 11.638, 1.905], [0.683, 4.778, 10.638], [5.914, 6.011, 5.606], [1.343, 1.393, 8.379], [9.768, 6.761, 2.281], [5.528, 4.603, 7.865], [0.079, 8.691, 4.467], [2.257, 10.164, 4.586], [8.378, 3.012, 2.358], [0.893, 5.451, 5.338], [3.262, 5.061, 3.544], [9.8, 4.016, 0.237], [7.932, 5.303, 3.945], [10.725, 9.011, 1.122], [0.96, 5.151, 8.033], [4.418, 0.13, 8.838], [0.054, 11.617, 4.506], [3.874, 4.138, 1.067], [2.158, 0.802, 5.851], [2.581, 1.762, 1.869], [7.991, 0.498, 6.384], [1.425, 9.794, 9.35], [5.948, 0.253, 11.014], [1.37, 4.364, 1.9], [10.39, 0.98, 7.368], [0.448, 6.917, 1.097], [6.839, 10.037, 4.721], [6.334, 1.952, 8.132], [9.11, 8.157, 4.902], [10.764, 2.773, 9.481], [8.328, 6.01, 6.509], [10.557, 4.409, 6.717], [11.259, 8.154, 7.162], [9.932, 6.983, 11.337], [4.746, 7.033, 7.826]], "Si": [[4.933, 5.737, 6.877], [1.33, 11.191, 5.416], [1.195, 5.788, 9.479], [8.137, 1.517, 2.959], [1.663, 8.751, 4.061], [4.397, 0.351, 10.44], [9.245, 11.524, 7.136], [10.402, 7.347, 9.835], [3.427, 7.45, 8.637], [0.482, 4.55, 6.626], [2.858, 5.039, 1.965], [10.603, 7.405, 1.065], [10.988, 0.746, 3.334], [2.064, 1.921, 7.012], [2.668, 9.536, 10.393], [7.358, 5.275, 5.428], [1.84, 7.731, 1.205], [8.33, 3.772, 0.903]]}}, "structure_relaxed_by_dft": {"cubic_cell_side_angstrom": 11.66, "positions_angstrom": {"Ge": [[8.086, 6.273, 2.533], [9.738, 10.425, 1.394], [3.916, 2.395, 0.912], [0.983, 9.006, 7.811], [6.752, 0.045, 5.219], [2.541, 5.834, 4.921], [1.081, 2.639, 1.795], [7.966, 9.006, 3.854], [9.276, 5.12, 7.659], [11.324, 1.265, 8.791], [6.846, 3.478, 7.597], [9.697, 10.536, 9.926], [10.493, 8.817, 5.689], [11.187, 3.519, 10.974], [4.892, 1.143, 7.506], [6.687, 1.317, 0.473]], "O": [[5.215, 0.247, 6.041], [9.446, 1.083, 3.778], [3.61, 2.321, 7.299], [7.868, 0.624, 1.582], [0.35, 2.298, 0.244], [6.87, 1.234, 3.94], [7.19, 7.762, 2.856], [7.209, 3.673, 5.873], [7.437, 2.81, 11.535], [1.186, 3.118, 6.396], [11.07, 11.634, 9.948], [2.319, 7.927, 7.507], [7.641, 5.233, 1.186], [1.809, 8.721, 2.466], [0.344, 7.167, 9.61], [8.297, 3.905, 8.465], [3.366, 10.864, 10.958], [2.111, 8.645, 11.596], [3.463, 5.309, 6.297], [2.764, 6.23, 9.502], [9.753, 10.33, 6.149], [9.673, 6.256, 8.884], [3.846, 1.818, 10.905], [3.791, 8.672, 9.594], [2.574, 7.545, 4.661], [0.816, 10.415, 6.77], [8.94, 10.671, 11.494], [2.929, 6.539, 1.38], [10.101, 8.897, 9.519], [5.411, 1.816, 1.577], [8.696, 11.009, 8.577], [8.767, 10.136, 2.806], [0.089, 2.158, 3.119], [10.895, 11.634, 1.907], [0.698, 4.783, 10.627], [5.896, 5.979, 5.585], [1.355, 1.398, 8.381], [9.747, 6.745, 2.282], [5.521, 4.589, 7.857], [0.083, 8.677, 4.46], [2.263, 10.147, 4.595], [8.362, 3.009, 2.344], [0.881, 5.451, 5.326], [3.253, 5.035, 3.541], [9.792, 4.026, 0.24], [7.935, 5.291, 3.945], [10.7, 9.008, 1.129], [0.943, 5.142, 8.016], [4.388, 0.114, 8.814], [0.051, 11.592, 4.505], [3.885, 4.136, 1.063], [2.157, 0.791, 5.863], [2.591, 1.751, 1.86], [7.972, 0.524, 6.363], [1.406, 9.79, 9.337], [5.941, 0.233, 10.982], [1.371, 4.358, 1.881], [10.392, 0.971, 7.34], [0.448, 6.907, 1.112], [6.819, 10.013, 4.725], [6.319, 1.93, 8.138], [9.09, 8.112, 4.885], [10.753, 2.795, 9.446], [8.294, 5.992, 6.52], [10.523, 4.389, 6.691], [11.221, 8.121, 7.152], [9.921, 6.98, 11.315], [4.749, 7.027, 7.803]], "Si": [[4.923, 5.72, 6.865], [1.322, 11.166, 5.42], [1.204, 5.781, 9.455], [8.126, 1.519, 2.956], [1.669, 8.738, 4.06], [4.387, 0.347, 10.417], [9.225, 11.513, 7.108], [10.39, 7.342, 9.812], [3.43, 7.445, 8.614], [0.468, 4.541, 6.607], [2.861, 5.032, 1.957], [10.583, 7.4, 1.07], [10.968, 0.755, 3.341], [2.065, 1.926, 7.007], [2.651, 9.53, 10.376], [7.346, 5.25, 5.423], [1.839, 7.725, 1.208], [8.315, 3.768, 0.887]]}}, "run_times": ["melt and quench on the learned potential PET-MAD-S 1.6 (with VASP's single points, to correct its pressure), 6 runs (102 atoms): 4,072 to 15,612 s each on 4 vCPUs (AMD EPYC, Intel Xeon).", "r²SCAN+rVV10 relaxation in VASP, 6 runs (102 atoms): 857 to 1,751 s each on 16 vCPUs (AMD EPYC, Intel Xeon).", "r²SCAN response to a field in VASP, 4 runs (102 atoms): 2,394 to 3,246 s each on 16 vCPUs (AMD EPYC, Intel Xeon).", "r²SCAN+rVV10 force constants in VASP, 4 runs (102 atoms): 1,439 to 2,217 s each on 16 vCPUs (AMD EPYC, Intel Xeon).", "r²SCAN+rVV10 elastic constants in VASP, 6 runs (102 atoms): 2,041 to 5,028 s each on 16 vCPUs (AMD EPYC, Intel Xeon).", "HSE06 levels in VASP, 4 runs (102 atoms): 283 to 403 s each on 16 vCPUs (AMD EPYC).", "r²SCAN optical spectrum in VASP, 4 runs (102 atoms): 934 to 1,272 s each on 16 vCPUs (AMD EPYC).", "r²SCAN response to a field in VASP (again, by damped steps, as the Born charges had missed their sum rule) (102 atoms): 5,332 s on 16 vCPUs (AMD EPYC)."]}